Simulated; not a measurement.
{"formula": "CoB", "space_group": "Pnma", "property": "relaxed structure and ground state", "method": {"name": "rVV10", "program": "VASP 6.6.1", "in_general": "The crystal is relaxed with density functional theory in VASP, a plane-wave PAW code, using rVV10, a nonlocal van der Waals functional, with spin. DFT starts from a learned potential's guess (PET-MAD or PET-OMat) where that lies near the starting structure, and from the starting structure too where the guess goes far. A few collinear magnetic orders are tried wherever a moment survives, and the relaxation keeps the starting symmetry unless such an order lowers it. All this is at 0 K, for perfectly ordered crystals, without zero-point energy, spin–orbit coupling or a Hubbard U. VASP gives the energies, forces and stresses, and our own optimiser moves the atoms and the cell, with the stress corrected for the finite cutoff."}, "values": {"volume_Å3_per_atom": 7.83, "density_g_per_cm3": 7.39, "formation_energy_eV_per_atom": -0.332, "band_gap_eV": 0.0, "magnetic_order": "none"}, "structure": {"cell": {"a": 5.202, "b": 3.064, "c": 3.931}, "sites": [["Co", "4c", 0.1771, 0.25, 0.1263], ["B", "4c", 0.0318, 0.25, 0.6225]], "relaxed_in": "rVV10", "starting_structure": "a measured one from the Crystallography Open Database", "before_relaxation": {"space_group": "Pnma", "cell": {"a": 5.243, "b": 3.037, "c": 3.948}, "sites": [["Co", "4c", 0.18, 0.25, 0.125], ["B", "4c", 0.037, 0.25, 0.64]]}}, "measured": ["Measured at an unlisted temperature: a = 5.243 Å, b = 3.037 Å and c = 3.948 Å (Wyckoff, Crystal Structures, volume 1, 1963; COD 9008945). The relaxed volume is 0.3% smaller. In the measured cell, the relaxed fractional coordinates put every atom within 0.08 Å of its measured place. One B atom's 2 nearest B in the measured crystal lie at a mean of 1.92 Å, and in the relaxed one the same atoms lie at a mean of 1.84 Å. Either the calculation or the measurement may be at fault, since published coordinates are often much less sure than the cell."], "notes_on_the_results": {"notes": ["Relaxed CoB: space group Pnma, 8 atoms in the primitive cell, 7.83 Å³ per atom, 7.39 g/cm³", "Neighbours: Co has 7 B (2 at 2.09, 3 at 2.12 and 2 at 2.15 Å) and 8 Co (2 at 2.59, 4 at 2.60 and 2 at 2.78 Å). B has 2 B at 1.84 Å (113° apart) and 7 Co (2 at 2.09, 3 at 2.12 and 2 at 2.15 Å).", "Formation energy: −0.332 eV per atom, from ferromagnetic hcp Co (space group P6_3/mmc) and α-rhombohedral B (space group R-3m).", "Magnetism: no moments. No lower state came from starting with parallel or opposed spins.", "Band gap (rVV10): none, as the valence and conduction bands overlap, by at least 0.12 eV. The density of states at the Fermi level, averaged over about 0.1 eV, is 0.17 per eV per atom."]}, "run_times": {"this_calculation": ["VASP, rVV10 single point, 9 runs (8 atoms): from 38 s (336 k-points, light settings) to 73 s (336 k-points, spin-polarised, light settings) on 16 vCPUs, summing to 7.8 min.", "VASP, rVV10 single point, 2 runs (16 atoms, 192 k-points, spin-polarised, light settings): 1.9 to 2.7 min each on 32 vCPUs (AMD EPYC).", "The learned potential PET-OMat, finite-difference Hessian to precondition DFT's relaxation (8 atoms): 12 s on 4 vCPUs (Intel Xeon).", "VASP, rVV10 relaxation (8 atoms, 280 k-points, 4 steps): 2.5 min on 16 vCPUs (AMD EPYC).", "VASP, rVV10 single point with band energies (8 atoms, 672 k-points, bands at 1,318 k-points): 6.3 min on 16 vCPUs (Intel Xeon).", "Together these used 6.9 vCPU-hours."]}}